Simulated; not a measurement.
{"formula": "Ta7Co6", "space_group": "R-3m", "property": "a calculation that gave no result", "of": {"calculation": "small strains"}, "method": {"name": "small strains, for the crystal as relaxed in r²SCAN", "program": "The DFT code for the ground state"}, "notes": ["The remaining notes are on the crystal's structure and ground state.", "r²SCAN puts the magnetic metals Cr, Fe and Co too low in energy beside many of their compounds, so one that has been made can seem unstable, most of all where that element is among its competing phases."], "caution": "The crystal's structure or ground state is in some doubt; see the notes after the results.", "structure": {"cell": {"a": 4.94, "c": 26.122}, "sites": [["Ta", "3a", 0, 0, 0], ["Ta", "6c", 0, 0, 0.1658], ["Ta", "6c", 0, 0, 0.346], ["Ta", "6c", 0, 0, 0.4501], ["Co", "18h", 0.1627, 0.8373, 0.7449]], "relaxed_in": "r²SCAN", "starting_structure": "a calculated one from the Materials Project"}, "ground_state": {"method": "r²SCAN", "program": "dft", "energy_above_hull_meV_per_atom": 51, "magnetic_order": "ferrimagnetic", "kind_of_order_is_decided_in_this_method": false}, "notes_on_the_results": {"notes": ["A strained cell's electrons did not reach self-consistency.", "The remaining notes are on the crystal's structure and ground state.", "The magnetic order is undecided, since the lowest states are too close to rank with confidence. DFT often gives a metal weak moments that the real one lacks, so this one's may not be real.", "In its magnetic order, a distortion strains the crystal by up to 0.6%, which is averaged out in the structure that is given."]}, "run_times": {"this_calculation": ["r²SCAN relaxation in a fixed cell for the elastic constants, with its SCF unconverged, 4 runs (13 atoms, 10×10×10 k-mesh, spin-polarised): 5.3 to 21 min each on 16 vCPUs, summing to 50 min."]}}